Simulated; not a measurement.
{"formula": "WMo3Se4S4", "space_group": "P-6m2", "property": "band gap under pressure", "method": {"name": "r²SCAN+rVV10, from cells of slightly less and more volume with the shape and atoms relaxed, at 0 K", "program": "dft", "known_error": "In our tests of r²SCAN on nine mostly stiff crystals without moments, the gap's dE/d ln V was on average 1.0 eV from the measured one and its dE/dP 7 meV per GPa, though a soft crystal's error per GPa can be many times that."}, "notes": ["Its molecules, chains or layers are only weakly bound to one another, so the modulus, and any slope per GPa, is rough.", "The slopes leave out spin–orbit coupling, which can change them.", "The remaining notes are on the crystal's structure and ground state.", "With spin–orbit coupling a gap in r²SCAN+rVV10 is usually too narrow, so it needn't be nearer the real one than the gap without."], "caution": "Some of these results are doubtful; see the notes after them.", "structure": {"cell": {"a": 3.236, "c": 25.546}, "sites": [["W", "1a", 0, 0, 0], ["Mo", "1b", 0, 0, 0.5], ["Mo", "2h", "1/3", "2/3", 0.2501], ["Se", "2h", "1/3", "2/3", 0.0661], ["Se", "2h", "1/3", "2/3", 0.4342], ["S", "2g", 0, 0, 0.19], ["S", "2g", 0, 0, 0.3103]], "relaxed_in": "r²SCAN+rVV10", "starting_structure": "a calculated one from the Alexandria database"}, "values": {"gap_slope_with_pressure_meV_per_GPa": -18.3, "gap_slope_with_log_volume_eV": 0.73, "least_direct_gap_slope_with_log_volume_eV": -2.06, "hydrostatic_bulk_modulus_GPa": 40.1}, "ground_state": {"method": "r²SCAN+rVV10", "program": "dft", "energy_above_hull_meV_per_atom": 29, "band_gap_eV": 0.61, "band_gap_with_spin_orbit_eV": 0.44, "magnetic_order": "none"}, "notes_on_the_results": {"notes": ["With 2% less and more volume (steps of 0.02 in ln V), and the shape and atoms relaxed, the pressure changes by +0.91 and −0.69 GPa, which is a bulk modulus of 40.1 GPa. Each 1% of volume changes a by 0.12% and c by 0.76%.", "The r²SCAN+rVV10 gap changes by −18 meV when squeezed and by +11 meV when stretched, so dE/d ln V is 0.73 eV and dE/dP is −18.3 meV per GPa. The two sides differ, so that slope is rough.", "The least direct gap changes by +41 meV when squeezed and by −41 meV when stretched, so its dE/d ln V is −2.06 eV and its dE/dP is 51.4 meV per GPa.", "A slope of under 1 eV in the volume is within the method's error, so even its sign is unsure.", "The remaining notes are on the crystal's structure and ground state.", "The crystal's relaxation began in space group P3m1 with 12 atoms in the primitive cell, and ended within 0.03 Å of the higher symmetry of space group P-6m2.", "Another structure of this formula, one from the Materials Project in space group P3m1, lies 15 meV per atom below the crystal.", "At its size, the gap in r²SCAN+rVV10 is typically 20 to 40% too narrow, by our tests, and can be under half the real one."]}, "run_times": {"this_property": ["r²SCAN+rVV10 relaxation in a fixed cell, 7 runs (12 atoms, 288 k-points): from 10 s (3 steps) to 28 s (4 steps) on 16 vCPUs (AMD EPYC), summing to 2.0 min.", "r²SCAN+rVV10 single point with band energies, 3 runs (12 atoms, 200 k-points, bands at 31 k-points): 20 to 21 s each on 4 vCPUs (AMD EPYC), summing to 61 s.", "Together these used 36 vCPU-minutes."]}}